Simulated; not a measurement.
{"material": "amorphous Hf₉₂Si₈ oxide", "family": "amorphous high-κ oxides", "design": {"base": "Hf", "second": "Si", "second_percent": 8, "third": null, "third_percent": 0, "fourth": null, "fourth_percent": 0, "nitrogen": 0}, "nominal_atomic_percent": {"Hf": 30.67, "O": 66.67, "Si": 2.67}, "method": "One cell of this glass, which learned potentials quenched from the melt and DFT then relaxed. One cell's values scatter about the glass's. Springs kept the hot anions from pairing. So fast a quench leaves more disorder than a real glass has, and the composition may really crystallise or unmix. VASP then calculated the cells in r²SCAN+rVV10 at one k-point, without spin. A cell counts as relaxed if no force is over 0.15 eV/Å. A learned potential proposes how the ions follow a strain or a field, and directions in which it slides are pinned. That can leave one cell's modulus a fifth too high. The moduli are Voigt's averages, an upper bound. Neighbours are counted within 1.32 times the cation's usual distance to its three nearest anions, and their means are over the cations. The mean bond length averages each kind of bond's median. The formation energy is from the elements' crystals and molecules, whose runs had their own cutoff and k-meshes, with no correction. The electrons' responses are plain r²SCAN's. The spectrum is of independent electrons on a finer mesh, with the empty bands raised by HSE06's shift. Tauc's line is fitted where α is 30,000 to 200,000 per cm, and no gap is given where it ends well below the cells' lowest transitions. The index is at 633 nm, from ε∞ in a finite field, with that spectrum's dispersion.", "check_against_measurements": {"summary": "Against measurements on dense films and bulk glasses of oxides and oxynitrides, this method's mean error, and its root-mean-square error in a change, were: density 1% low and 5% (45 cases); Young's modulus 18% low and 21% (29 cases); index 1% high and 3% (34 cases); dielectric constant κ 3% low and 37% (76 cases); Tauc gap 13% low and 23% (31 cases, and 1 with no value). Over amorphous materials of all sorts, they were 1% high and 2% for 50 bond lengths, and 1% high and 13% for 53 coordination numbers. No formation energy or thermal conductivity was compared.", "properties": {"density": {"bar": "met", "least_change_taken_as_resolved": "12%"}, "Young's modulus": {"bar": "missed, with an error in a change of 21% (23% among films), against a bar of 11% and 64% for predicting no change", "least_change_taken_as_resolved": "26%"}, "refractive index": {"bar": "missed, with an error in a change of 4.1% among films, against a bar of 3.5% and 19% for predicting no change", "least_change_taken_as_resolved": "7%"}, "dielectric constant κ": {"bar": "missed, with an error in a change of 37% (45% among films), against a bar of 15% and 90% for predicting no change", "least_change_taken_as_resolved": "57%"}, "Tauc gap": {"bar": "missed, with an error in a change of 23%, against a bar of 9% and 39% for predicting no change", "least_change_taken_as_resolved": "26%"}, "mean bond length": {"bar": "missed, with an error in a change of 2.7% among films, against a bar of 2% and 22% for predicting no change", "least_change_taken_as_resolved": "4%"}, "mean coordination number": {"bar": "missed, with an error in a change of 13% (15% among films), against a bar of 10% and 69% for predicting no change", "least_change_taken_as_resolved": "17%"}}}, "atoms_in_the_cell": {"Hf": 30, "O": 66, "Si": 3}, "density_g_per_cm3": 8.637, "youngs_modulus_gpa": 154.701, "mean_coordination": 6.152, "mean_bond_length_angstrom": 2.078, "formation_energy_ev_per_atom": -3.667, "bulk_modulus_gpa": 131.828, "shear_modulus_gpa": 59.299, "failures": [], "structure_from_the_learned_potential": {"cubic_cell_side_angstrom": 10.787, "positions_angstrom": {"Hf": [[7.935, 10.646, 10.42], [0.724, 2.951, 8.204], [9.336, 5.303, 8.56], [8.133, 8.405, 2.82], [6.204, 5.517, 8.287], [2.556, 9.422, 5.188], [4.94, 8.395, 3.059], [2.635, 0.395, 2.061], [7.472, 3.129, 10.672], [0.022, 3.105, 1.91], [3.998, 5.913, 5.147], [5.16, 3.234, 2.698], [2.572, 8.486, 10.493], [5.94, 0.032, 5.372], [10.066, 8.241, 10.294], [0.923, 0.438, 10.144], [1.175, 5.31, 10.373], [2.706, 6.018, 2.315], [5.774, 8.019, 10.577], [7.937, 1.438, 2.424], [7.999, 8.379, 7.763], [4.858, 1.03, 10.411], [1.157, 7.156, 7.385], [0.303, 1.202, 4.761], [0.596, 8.632, 2.623], [1.188, 4.222, 5.321], [4.698, 8.407, 7.313], [6.488, 3.12, 5.619], [8.866, 1.343, 7.586], [3.38, 1.422, 7.087]], "O": [[5.943, 10.012, 10.43], [0.589, 8.599, 5.784], [6.264, 7.642, 8.588], [4.166, 10.261, 6.286], [2.655, 8.448, 7.058], [7.37, 1.294, 6.161], [0.554, 5.111, 8.021], [9.289, 3.367, 8.032], [5.109, 4.207, 4.506], [8.701, 8.374, 5.928], [2.572, 4.904, 3.948], [4.735, 1.017, 8.508], [6.516, 7.891, 1.723], [4.095, 1.77, 1.778], [9.766, 8.021, 1.558], [4.278, 8.023, 5.105], [9.994, 7.59, 8.224], [3.828, 10.078, 3.434], [1.382, 4.621, 1.526], [1.475, 9.633, 1.197], [4.146, 4.633, 1.453], [5.184, 5.873, 10.134], [2.146, 1.589, 8.862], [7.925, 6.162, 7.448], [7.65, 4.862, 9.708], [1.014, 9.31, 9.461], [2.084, 7.685, 3.521], [2.173, 5.95, 6.112], [9.701, 1.567, 3.315], [6.859, 3.554, 1.846], [0.296, 3.517, 10.162], [8.444, 10.25, 8.357], [4.817, 1.796, 5.705], [5.301, 3.216, 10.317], [7.96, 4.207, 4.862], [9.833, 0.016, 5.952], [9.063, 2.409, 0.922], [2.968, 4.45, 9.867], [9.908, 10.339, 10.718], [4.067, 8.076, 1.135], [1.53, 7.086, 0.938], [9.798, 9.248, 3.829], [4.521, 6.451, 3.238], [10.068, 6.138, 10.308], [2.35, 3.218, 6.775], [6.38, 1.717, 3.721], [7.724, 1.637, 9.287], [10.347, 5.37, 5.144], [1.3, 10.423, 3.615], [1.924, 6.947, 9.244], [1.151, 2.776, 3.761], [1.143, 1.469, 1.187], [8.065, 8.437, 10.127], [6.673, 1.308, 0.676], [1.93, 0.475, 5.924], [8.408, 6.622, 3.681], [3.178, 10.737, 0.07], [8.062, 10.335, 1.828], [10.55, 1.161, 8.655], [4.149, 8.54, 9.297], [6.058, 3.813, 7.37], [9.665, 4.425, 2.826], [6.423, 9.38, 6.753], [4.845, 6.326, 6.958], [10.754, 2.581, 6.178], [6.541, 9.386, 3.934]], "Si": [[4.363, 4.527, 10.613], [9.048, 5.184, 4.13], [9.919, 9.247, 5.467]]}}, "structure_relaxed_by_dft": {"cubic_cell_side_angstrom": 10.769, "positions_angstrom": {"Hf": [[7.918, 10.622, 10.407], [0.726, 2.945, 8.197], [9.304, 5.303, 8.526], [8.12, 8.394, 2.809], [6.179, 5.511, 8.271], [2.547, 9.398, 5.184], [4.931, 8.385, 3.056], [2.636, 0.392, 2.058], [7.472, 3.126, 10.628], [0.031, 3.1, 1.881], [3.999, 5.902, 5.136], [5.158, 3.234, 2.699], [2.568, 8.476, 10.475], [5.91, 0.031, 5.353], [10.047, 8.228, 10.264], [0.91, 0.44, 10.14], [1.163, 5.314, 10.363], [2.72, 6.009, 2.309], [5.766, 8.003, 10.561], [7.916, 1.454, 2.412], [7.968, 8.368, 7.738], [4.855, 1.026, 10.401], [1.147, 7.137, 7.367], [0.305, 1.203, 4.741], [0.598, 8.618, 2.616], [1.189, 4.214, 5.309], [4.683, 8.393, 7.303], [6.473, 3.105, 5.618], [8.858, 1.328, 7.564], [3.368, 1.407, 7.08]], "O": [[5.921, 9.995, 10.428], [0.585, 8.567, 5.76], [6.247, 7.628, 8.576], [4.149, 10.242, 6.298], [2.642, 8.427, 7.049], [7.348, 1.281, 6.146], [0.55, 5.093, 8.013], [9.269, 3.356, 8.04], [5.107, 4.2, 4.509], [8.677, 8.344, 5.904], [2.578, 4.897, 3.938], [4.738, 1.019, 8.498], [6.504, 7.876, 1.717], [4.095, 1.769, 1.769], [9.751, 8.022, 1.543], [4.276, 8.014, 5.1], [9.968, 7.574, 8.203], [3.837, 10.082, 3.449], [1.379, 4.627, 1.532], [1.463, 9.624, 1.188], [4.149, 4.626, 1.452], [5.168, 5.873, 10.123], [2.143, 1.57, 8.846], [7.888, 6.154, 7.412], [7.635, 4.878, 9.686], [1.017, 9.303, 9.44], [2.107, 7.684, 3.515], [2.171, 5.931, 6.1], [9.681, 1.561, 3.307], [6.863, 3.522, 1.841], [0.305, 3.495, 10.176], [8.443, 10.225, 8.339], [4.797, 1.796, 5.696], [5.303, 3.219, 10.293], [7.953, 4.187, 4.86], [9.819, 0.012, 5.94], [9.055, 2.409, 0.91], [2.952, 4.447, 9.85], [9.891, 10.316, 10.695], [4.051, 8.066, 1.145], [1.526, 7.077, 0.938], [9.781, 9.237, 3.811], [4.534, 6.433, 3.232], [10.042, 6.126, 10.28], [2.341, 3.208, 6.764], [6.352, 1.714, 3.716], [7.714, 1.622, 9.265], [10.326, 5.368, 5.153], [1.297, 10.398, 3.604], [1.903, 6.94, 9.228], [1.167, 2.767, 3.754], [1.143, 1.462, 1.203], [8.041, 8.424, 10.107], [6.672, 1.312, 0.666], [1.921, 0.471, 5.905], [8.389, 6.605, 3.667], [3.178, 10.711, 0.078], [8.047, 10.322, 1.814], [10.534, 1.156, 8.638], [4.137, 8.528, 9.278], [6.057, 3.793, 7.377], [9.662, 4.412, 2.831], [6.408, 9.365, 6.735], [4.828, 6.318, 6.947], [10.732, 2.58, 6.172], [6.541, 9.371, 3.926]], "Si": [[4.352, 4.519, 10.593], [9.031, 5.175, 4.127], [9.895, 9.224, 5.449]]}}, "run_times": ["melt and quench on the learned potential PET-MAD-S 1.6 (with VASP's single points, to correct its pressure), 6 runs (99 to 102 atoms): 3,833 to 7,954 s each on 4 vCPUs (AMD EPYC, Intel Xeon).", "r²SCAN+rVV10 relaxation in VASP, 6 runs (99 to 102 atoms): 247 to 1,957 s each on 16 vCPUs (AMD EPYC, Intel Xeon).", "r²SCAN response to a field in VASP, 4 runs (99 to 102 atoms): 782 to 1,871 s each on 16 vCPUs (AMD EPYC, Intel Xeon).", "r²SCAN+rVV10 force constants in VASP, 4 runs (99 to 102 atoms): 548 to 864 s each on 16 vCPUs (AMD EPYC, Intel Xeon).", "r²SCAN+rVV10 elastic constants in VASP, 6 runs (99 to 102 atoms): 797 to 1,305 s each on 16 vCPUs (AMD EPYC, Intel Xeon).", "HSE06 levels in VASP, 4 runs (99 to 102 atoms): 162 to 339 s each on 16 vCPUs (AMD EPYC, Intel Xeon).", "r²SCAN optical spectrum in VASP, 4 runs (99 to 102 atoms): 658 to 881 s each on 16 vCPUs (AMD EPYC, Intel Xeon)."]}